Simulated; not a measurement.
{"formula": "BaSr3Ti4O12", "space_group": "I4mm", "property": "core-level binding energy in X-ray photoemission", "of": {"line": "Sr 3d5/2"}, "method": {"name": "HSE06 without the valence electrons' spin–orbit coupling, with a core electron taken out of one atom in a supercell of 80 atoms, and the valence electrons relaxed (ΔSCF)", "program": "dft", "known_error": "In our tests without moments, this calculation in HSE06 put 15 measured lines of elements past Ti too low by 0.4 to 2.8 eV, so only differences between one element's crystals should be set against measurements."}, "notes": ["The hole leaves the supercell charged. The DFT code adds 0.38 eV for its periodic images, with the electrons' permittivity of 5.3 to 5.6 that it gives in r²SCAN.", "Counted from the valence band's top, an energy tells as much of that top as of the atom's charge, and a spectrum that is counted from the Fermi level would lie higher.", "The sites of Sr are numbered as the structure lists them, and a value without a site is the mean over its atoms.", "The energies are the calculation's own, with no measured line to set their scale. In the supercell, the DFT code's search for a lower state of the electrons was off. Satellites, vibrations and surfaces are left out.", "The remaining notes are on the crystal's structure and ground state.", "The gap in r²SCAN is typically 20 to 30% too narrow, by our tests."], "values": {"binding_energy_from_the_valence_band_top_eV": 129.78, "binding_energy_from_the_valence_band_top_by_site_eV": {"Sr1": 129.77, "Sr2": 129.79}, "counted_from": "the valence band's top"}, "structure": {"cell": {"a": 7.844, "c": 7.927}, "sites": [["Ba", "2a", 0, 0, 0.0004], ["Sr", "2a", 0, 0, 0.4955], ["Sr", "4b", 0, 0.5, 0.4962], ["Ti", "8c", 0.2497, 0.2497, 0.744], ["O", "8c", 0.2472, 0.2472, 0.5089], ["O", "8d", 0.2512, 0, 0.2589], ["O", "8d", 0.2527, 0, 0.7565]], "relaxed_in": "r²SCAN", "starting_structure": "an ordered model of a disordered alloy, made by putting other elements into a structure from the Materials Project or the Crystallography Open Database and relaxing it with the learned potential PET-OMat"}, "ground_state": {"method": "r²SCAN", "program": "dft", "energy_above_hull_meV_per_atom": 5, "magnetic_order": "none"}, "notes_on_the_results": {"notes": ["The same calculation in plain r²SCAN gives a mean of 131.86 eV. Part of that difference is the core's own, and alike in all of the element's crystals."]}, "run_times": {"this_property": ["HSE06 single point (20 atoms, 32 k-points): 24 s on 16 vCPUs (AMD EPYC).", "r²SCAN DFPT permittivity and Born charges with their ground state (20 atoms, 72 k-points, further k-points of its own for the field's response): 19 s on 16 vCPUs (AMD EPYC).", "pydefect, image-charge correction: 3 s on 4 vCPUs (AMD EPYC).", "HSE06 ΔSCF core-level binding energy from a ground state and a spin-polarised core-hole run, 2 runs (80 atoms, 2×2×2 k-mesh): 13 to 24 min each on 32 vCPUs (AMD EPYC).", "r²SCAN single point (20 atoms, 32 k-points): 9 s on 4 vCPUs (AMD EPYC).", "r²SCAN ΔSCF core-level binding energy from a ground state and a spin-polarised core-hole run, 2 runs (80 atoms, 2×2×2 k-mesh): 50 to 68 s each on 16 vCPUs (AMD EPYC).", "Together these used 21 vCPU-hours."]}}